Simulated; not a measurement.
{"formula": "Sc12ZnIn3", "space_group": "P4/mmm", "property": "magnetic moments under pressure", "method": {"name": "r²SCAN, from cells of slightly less and more volume with the shape and atoms relaxed, at 0 K", "program": "dft", "known_error": "In our tests of r²SCAN on three strongly magnetic metals, the net moment's fall with pressure was within 12% of the measured one in two of them, but three times too small in YFe₂, and in 29 crystals whose d ln m/d ln V was 1 or more, another meta-GGA found no magnetic order in half, and typically differed by a factor of two in the rest."}, "notes": ["The remaining notes are on the crystal's structure and ground state.", "r²SCAN can give a metal moments that are too large, or that the real one lacks, and can choose the wrong order."], "values": {"log_moment_slope_with_log_volume": 0.32, "hydrostatic_bulk_modulus_GPa": 64.0}, "structure": {"cell": {"a": 4.5, "c": 17.917}, "sites": [["Sc", "1a", 0, 0, 0], ["Sc", "1b", 0, 0, 0.5], ["Sc", "2g", 0, 0, 0.2463], ["Sc", "4i", 0, 0.5, 0.1192], ["Sc", "4i", 0, 0.5, 0.3732], ["Zn", "1c", 0.5, 0.5, 0], ["In", "1d", 0.5, 0.5, 0.5], ["In", "2h", 0.5, 0.5, 0.2461]], "relaxed_in": "r²SCAN", "starting_structure": "a calculated one from the Alexandria database"}, "ground_state": {"method": "r²SCAN", "program": "dft", "energy_above_hull_meV_per_atom": 44, "magnetic_order": "ferromagnetic"}, "notes_on_the_results": {"notes": ["With 2% less and more volume (steps of 0.02 in ln V), and the shape and atoms relaxed, in the same magnetic order, the pressure changes by +1.33 and −1.23 GPa, which is a bulk modulus of 64.0 GPa. Each 1% of volume changes a by 0.33% and c by 0.34%.", "The integral of the spin density's size, which is 0.48 μB per atom, changes by −0.58% when squeezed and by +0.69% when stretched, so d ln m/d ln V is 0.32. The net moment changes by −0.016 and +0.022 μB per formula unit."]}, "run_times": {"this_property": ["r²SCAN relaxation in a fixed cell, 5 runs (16 atoms, 256 k-points, spin-polarised): from 24 s (1 step) to 2.0 min (3 steps) on 16 vCPUs, summing to 5.2 min."]}}